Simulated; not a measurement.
{"formula": "CrRh6Pt", "space_group": "P4/mmm", "property": "band gap", "method": {"name": "HSE06, without phonons or spin–orbit coupling", "program": "dft", "known_error": "In our tests HSE06 closed several narrow gaps, of up to 0.3 eV, and an optical one of 0.75 eV. A zero can also be false where the real crystal has a lower symmetry."}, "notes": ["The remaining notes are on the crystal's structure and ground state.", "r²SCAN puts the magnetic metals Cr, Fe and Co too low in energy beside many of their compounds, so one that has been made can seem unstable, most of all where that element is among its competing phases.", "r²SCAN can give a metal moments that are too large, or that the real one lacks, and can choose the wrong order."], "values": {"band_gap_eV": 0.0}, "structure": {"cell": {"a": 3.806, "c": 7.642}, "sites": [["Cr", "1a", 0, 0, 0], ["Rh", "1c", 0.5, 0.5, 0], ["Rh", "1d", 0.5, 0.5, 0.5], ["Rh", "4i", 0, 0.5, 0.2437], ["Pt", "1b", 0, 0, 0.5]], "relaxed_in": "r²SCAN", "starting_structure": "a calculated one from the Alexandria database"}, "ground_state": {"method": "r²SCAN", "program": "dft", "energy_above_hull_meV_per_atom": 27, "band_gap_eV": 0.0, "band_gap_with_spin_orbit_eV": 0.0, "magnetic_order": "ferrimagnetic"}, "notes_on_the_results": {"notes": ["Neither spin has a gap at the Fermi level in HSE06."]}, "run_times": {"this_property": ["HSE06 single point with band energies (8 atoms, 128 k-points, bands at 7 k-points, spin-polarised): 45 s on 16 vCPUs (AMD EPYC).", "HSE06 single point (8 atoms, 128 k-points, spin-polarised): 28 s on 16 vCPUs (AMD EPYC).", "Together these used 19 vCPU-minutes."]}}